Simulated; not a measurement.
{"fragment": "AlBr", "formula": "AlBr", "face": "Al₃Sc(111)", "about": "Part of a network of reactions for the thermal atomic layer deposition of Al3Sc on itself. The slab was cut from the crystal at rev-vdW-DF2's lattice (a = 4.094 Å), and is 7.3 Å thick, with its lowest 50% of atoms held and Al and Sc outermost. In rev-vdW-DF2 it had the lowest surface energy of 9 endings of 5 low-index faces that aren't polar, each in its smallest cell, at chemical potentials midway between those of the film's equilibria with its two neighbouring solids. In rev-vdW-DF2's tests of this slab with Cl, CO and an adatom, a finer k-mesh than the energies' moved an energy of adsorption by up to 0.03 eV (2.3%), a wider cell (where the site was the same) by 0.04 eV (2.8%), and more held layers by 0.11 eV (7.6%), where the percentages are of those energies' mean size.", "method": "Plane-wave PAW DFT. rev-vdW-DF2 made the structures and vibrations, from starts that learned potentials proposed, and r²SCAN+rVV10, optB88-vdW and RPBE are single points on those structures. optB88-vdW is close kin to rev-vdW-DF2, so their agreement shows little, and RPBE has no dispersion, so it binds large fragments too weakly. A star marks what is adsorbed. Each fragment is alone in its cell on a clean face, where a film that grows is crowded and rough. Energies are electronic, with no zero-point energy unless they say so. The slab is Al48Sc16, with its lowest 32 atoms held, in a cell of 1.16 nm² by 25 Å, with a dipole correction. Its k-mesh is 2×2 shifted for structures and 3×3 shifted for energies, which are extrapolated from a Gaussian smearing of 0.2 eV. Each energy had a search for lower electronic states. rev-vdW-DF2's also tested for a magnet, and the other methods have spin only where it found one. Free molecules and solids were relaxed in rev-vdW-DF2 too, in cells and meshes of their own, and each method has one cutoff for them and the slab. Atoms count as bonded within 1.22 times the sum of their covalent radii plus 0.1 Å, and hollows of different stacking aren't told apart. Wavenumbers are with the slab held still, so by the reduced mass the stretch of a bond to one of its atoms is too low, by up to about half where that atom is much the lighter.", "search": "The learned potential PET-MAD relaxed 40 starts, which were made by docking it at random sites. It then tried 16 changes to the lowest. Another learned potential relaxed 48 more starts. DFT relaxed 4 of the proposed structures.", "known_errors": ["Against 9 binding energies of H, O and small molecules on Ru, Rh and Ir, derived from measurements, the mean absolute error was 0.33 eV (29% of the mean size) in rev-vdW-DF2, 0.49 (43%) in r²SCAN+rVV10, 0.33 (29%) in optB88-vdW and 0.29 (25%) in RPBE. In rev-vdW-DF2, all of them were too strong. RPBE's error is mostly that of NH₃ and two alkanes, which it binds too weakly or not at all. In rev-vdW-DF2, 7 differences between them of over 0.2 eV (0.61 on average) were 25% off, and 100% had the right sign. So rev-vdW-DF2 missed our pass mark (0.2 eV and 25%, with differences under 50% off and 85% right in sign). Trends between faces are barely tested. No measured case had a halogen, a precursor or a large ligand, or was on Mo or a compound.", "In all 26 whole reactions that were checked against tabulated enthalpies (of metal halides, carbonyls and RuO₄), all four methods put the way from the gaseous precursor to the film too far uphill, by a mean 1.6 to 1.9 eV a molecule (47% to 57% of the mean size). Their spread doesn't show this error, and how it's shared among the steps is unknown.", "A random 75 early fragments were searched again, about three times as hard and from another seed. In rev-vdW-DF2 that found a state over 0.1 eV lower (3% of a mean formation energy) in 6 of them, by at most 0.8 eV. The larger ones among them had had about 50 to 65 starts on PET-MAD, where later ones have 112."], "first_starts_that_became_something_else_on_PET-MAD": {"Al* + Br*": 1}, "adsorption_energy_eV": {"reaction": "AlBr(g) → AlBr*", "rev-vdW-DF2": -2.04, "r²SCAN+rVV10": -2.55, "optB88-vdW": -1.99, "RPBE": -1.82, "range": "0.73 eV, 35% of their mean size (0.56 eV without RPBE)", "signs": "agree"}, "formation_energy_eV": {"reaction": "Al(solid) + HBr(g) → AlBr* + 0.5 H2(g)", "rev-vdW-DF2": -1.66, "r²SCAN+rVV10": -1.81, "optB88-vdW": -1.79, "RPBE": -1.5, "range": "0.31 eV, 18% of their mean size (0.15 eV without RPBE)", "signs": "agree"}, "desorption": {"about": "Whole, by detailed balance with an ideal gas, assuming that every collision sticks with no barrier, on 15 sites a nm². It may react sooner. The adsorbate's atoms vibrate harmonically on a rigid slab, with imaginary modes and those under 50 cm⁻¹ raised to that, which understates the entropy of what is loosely bound.", "°C": [200, 300, 400], "rev-vdW-DF2_zero_point_change_on_adsorbing_eV": 0.04, "free_energy_of_adsorption_at_10_Pa_eV": {"rev-vdW-DF2": [-0.83, -0.59, -0.35], "r²SCAN+rVV10": [-1.35, -1.11, -0.87], "optB88-vdW": [-0.78, -0.54, -0.3], "RPBE": [-0.61, -0.37, -0.13]}, "log10_rate_constant_per_s": {"rev-vdW-DF2": [-5.0, -1.3, 1.2], "r²SCAN+rVV10": [-10.4, -5.9, -2.7], "optB88-vdW": [-4.4, -0.9, 1.6], "RPBE": [-2.6, 0.6, 2.8], "range": [7.8, 6.5, 5.5], "range_without_RPBE": [6.0, 5.0, 4.3]}}, "in_rev-vdW-DF2": {"bonded": "Al to 3 Al", "bonds_to_the_slab_Å": {"Al1–Al(s)": [2.6, 2.6, 2.62]}, "own_bonds_Å": {"Al1–Br2": 2.29}, "bader_charge_e": -0.18, "bader_charges_e": {"Al1": 0.6, "Br2": -0.78}, "work_function_eV": {"clean": 4.43, "with_it": 4.91}, "largest_move_of_a_slab_atom_Å": 0.18, "wavenumbers_cm-1": "25 25 109 158 166 433", "poses_and_their_eV_above_it_on_the_structures_mesh": [["Al to 3 Al", 0.0], ["Al to 3 Al", 0.06], ["Al to 3 Al and 1 Sc; Br to 1 Sc", 0.09]], "structure_Å": "Al1 0.00 0.00 1.73; Br2 -0.03 0.02 4.02; Al(s) -0.04 -1.82 -0.13; Al(s) -1.61 0.93 -0.11; Al(s) 1.56 0.94 -0.13"}, "run_times": ["a search for a fragment's poses with the learned potential PET-MAD (66 atoms): 170 s on 16 vCPUs (AMD EPYC).", "relaxations with a learned potential, and not DFT (66 atoms): 6 s on one shared H100.", "rev-vdW-DF2 relaxation of a slab, 5 runs (64 to 66 atoms): 17 to 63 s each on 16 vCPUs (AMD EPYC).", "rev-vdW-DF2 single point on a slab, with a search for lower electronic states, 3 runs (64 to 66 atoms): 14 to 234 s each on 16 vCPUs (AMD EPYC, Intel Xeon).", "r²SCAN+rVV10 single point on a slab, with a search for lower electronic states, 2 runs (64 to 66 atoms): 59 to 92 s each on 16 vCPUs (AMD EPYC).", "optB88-vdW single point on a slab, with a search for lower electronic states, 2 runs (64 to 66 atoms): 23 to 37 s each on 16 vCPUs (AMD EPYC).", "RPBE single point on a slab, with a search for lower electronic states, 2 runs (64 to 66 atoms): 12 to 36 s each on 16 vCPUs (AMD EPYC).", "rev-vdW-DF2 force constants of an adsorbate by finite differences in the DFT code (66 atoms): 130 s on 16 vCPUs (AMD EPYC)."]}